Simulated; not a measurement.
{"reaction": "P(OMe)3 → P(OMe)2 + OMe", "what": "Loss of OMe from trimethoxyphosphine as a radical, in the gas", "ligands": {"OMe": "methoxo"}, "about": "Each species is calculated as one uncharged molecule in vacuum, in its lowest form found, whatever its form in a real solid, liquid or vapour. Molecules are chosen to fill series, and some have never been made.", "series": ["Loss of OMe from M(OMe)3 as a radical, in the gas", "Loss of X from PX3 as a radical, in the gas", "Loss of OMe from P(OMe)Z2 as a radical, in the gas"], "method": {"program": "The DFT code, in Gaussian basis sets, with all electrons and scalar relativity (X2C).", "structures": "Shapes, conformers and spins were searched with the learned potential OrbMol-v2. The lowest few of each spin were then relaxed in PBE0-D3(BJ), which also gave the harmonic vibrations. That used x2c-TZVPPall on C and H, and the energies' basis on other atoms.", "energies": "Single points on those structures, each with a search for lower electronic states, in x2c-TZVPPall (quadruple zeta from K on) with added diffuse functions, and with no counterpoise correction. Open shells are unrestricted, and so is a singlet where that lowers it. Each species has the spin that is lowest in ωB97M-V, which is the main method. ωB97M(2) is a double hybrid.", "CCSD(T)": "On restricted Hartree–Fock orbitals, in x2c-TZVPPall, plus MP2's change on going to x2c-QZVPPall with added diffuse functions. Hf to Hg instead have cc-pwCVTZ-PP and cc-pwCVQZ-PP, with core potentials. The valence is correlated, with any shells just under it, and the rest is frozen. It isn't extrapolated to a complete basis.", "thermal_terms": "An ideal gas at 1 bar, of rigid rotors with PBE0-D3(BJ)'s unscaled harmonic vibrations. The entropy of modes under about 100 cm⁻¹ is damped by Grimme's formula. Only one conformer counts, so entropies and free energies of floppy molecules are rough. All the methods share these terms, and the spin–orbit shift.", "charges_and_bond_orders": "Intrinsic charges and spin populations come from the DFT code's own form of intrinsic atomic orbitals, and bond orders are Wiberg–Mayer indices in similar orbitals.", "spin_orbit_coupling": "Only degenerate radicals' first-order lowering is counted, from their PBE0 orbitals, or for a free atom from the DFT code's built-in PBE atom."}, "check_against_measurements": "This reaction counts as unchecked, as the check had too few cases like it. On 36 measured main-group bond enthalpies (nearly all to H, halogens or alkyls, and none of them to Ga or In), ωB97M-V is off by a mean of 10 kJ/mol (3.1%), and passes the marks that were set beforehand.", "check_of_the_search": "Of 139 random reactions that were searched again, with 2.5 times the effort and other random starts, 0 of 263 species and 2 of 32 saddles came out over 4 kJ/mol lower. The largest fall in a barrier was 41 kJ/mol (13%). The reaction enthalpies moved by a mean of 0.1 kJ/mol (0.04%). That leaves out 1 whose repeat hadn't ended.", "products_less_reactants": {"enthalpy_at_298_K_kJ_per_mol": {"ωB97M-V": 385.1, "PBE0-D3(BJ)": 361.6, "r²SCAN-D4": 356.3, "ωB97M(2)": 390.1, "CCSD(T)": 390.9}, "agreement": "The 5 values agree on its sign. They span 35 kJ/mol, or 9% of ωB97M-V's.", "its_parts_kJ_per_mol": {"ωB97M-V electronic energy": 402.6, "spin–orbit shift": -0.8, "PBE0-D3(BJ) zero-point energy": -20.6, "heating to 298 K": 3.9}, "PBE0-D3(BJ)_entropy_at_298_K_J_per_mol_K": 178, "ωB97M-V_Gibbs_energy_at_1_bar_kJ_per_mol": {"298 K": 332, "500 K": 295, "700 K": 259}, "D3(BJ)_dispersion's_part_of_PBE0's_value_kJ_per_mol": 8.1}, "the_broken_bond_in_PBE0-D3(BJ)": {"ligand": "OMe", "distances_Å": {"P–O": 1.643}, "bond_order": 0.79, "relaxed_force_constant_N_per_m": 392, "ligand's_intrinsic_charge_e": -0.43, "ligand's_Bader_charge_e": -0.77, "electronic_energy_to_part_the_unrelaxed_fragments_kJ_per_mol": 387, "their_relaxation_afterwards_kJ_per_mol": {"the rest": -2, "the ligand": -7}}, "ceilings_on_the_rate": {"method": "A rough ceiling, as no path was searched: the equilibrium constant, times the rate at which the two products would rejoin if every collision of hard spheres 5 Å across did so, and at most kT/h. A barrier to rejoining, a change of spin or the need to line up makes the real rate lower, perhaps by powers of ten. It's the forward rate alone, in the high-pressure limit, so a small molecule at a reactor's pressure can be far slower, and a surface far faster. The rates aren't checked against measurements, and an error of 10 kJ/mol changes one 8-fold at 300 °C. The methods share their entropies, whose error can be tenfold too, and isn't in the spread.", "200 °C": {"log10_of_the_rate_per_s": {"ωB97M-V": -23.2, "PBE0-D3(BJ)": -20.6, "r²SCAN-D4": -20.0, "ωB97M(2)": -23.8, "CCSD(T)": -23.9}, "spread_across_methods_in_powers_of_ten": 3.8, "in_ωB97M-V": {"set_by": "the products' parting", "ΔH_kJ_per_mol": 385, "log10_of_the_prefactor_of_exp(−ΔH/RT)_per_s": 19.2}}, "300 °C": {"log10_of_the_rate_per_s": {"ωB97M-V": -15.8, "PBE0-D3(BJ)": -13.7, "r²SCAN-D4": -13.2, "ωB97M(2)": -16.3, "CCSD(T)": -16.4}, "spread_across_methods_in_powers_of_ten": 3.2, "in_ωB97M-V": {"set_by": "the products' parting", "ΔH_kJ_per_mol": 384, "log10_of_the_prefactor_of_exp(−ΔH/RT)_per_s": 19.2}}, "400 °C": {"log10_of_the_rate_per_s": {"ωB97M-V": -10.6, "PBE0-D3(BJ)": -8.8, "r²SCAN-D4": -8.4, "ωB97M(2)": -11.0, "CCSD(T)": -11.1}, "spread_across_methods_in_powers_of_ten": 2.7, "in_ωB97M-V": {"set_by": "the products' parting", "ΔH_kJ_per_mol": 383, "log10_of_the_prefactor_of_exp(−ΔH/RT)_per_s": 19.1}}}, "species": [{"species": "P(OMe)3", "name": "trimethoxyphosphine", "formula": "C3H9O3P", "spin": "singlet", "starts_relaxed": {"by the learned potential": 32, "by DFT, until clearly higher": 2}, "in_PBE0-D3(BJ)": {"bonds_to_the_centre": [{"ligand": "OMe", "count": 1, "distances_Å": {"P–O": 1.628}, "bond_order": 0.81, "relaxed_force_constant_N_per_m": 430, "ligand's_intrinsic_charge_e": -0.42}, {"ligand": "OMe", "count": 1, "distances_Å": {"P–O": 1.608}, "bond_order": 0.87, "relaxed_force_constant_N_per_m": 458, "ligand's_intrinsic_charge_e": -0.4}, {"ligand": "OMe", "count": 1, "distances_Å": {"P–O": 1.643}, "bond_order": 0.79, "relaxed_force_constant_N_per_m": 392, "ligand's_intrinsic_charge_e": -0.43}], "angles_degrees": {"O–P–O": [96, 98, 103]}, "centre's_charge_e": {"intrinsic": 1.25, "Bader": 2.3}, "dipole_moment_D": 1.55, "highest_filled_level_eV": -6.97, "orbital_gap_eV": 6.83, "zero_point_energy_kJ_per_mol": 338.4, "entropy_at_298_K_J_per_mol_K": 412, "strongest_harmonic_infrared_bands_[cm⁻¹,km/mol]": [[746, 156], [778, 125], [1081, 302], [1094, 295], [3026, 112]], "atoms_Å": "P 0.000 0.000 0.000; C -2.165 0.861 1.159; O -1.563 0.453 -0.055; H -3.244 0.828 1.016; H -1.863 1.879 1.416; H -1.895 0.192 1.983; C -0.237 0.546 -2.594; O 0.204 -0.330 -1.561; H 0.044 1.577 -2.376; H -1.319 0.483 -2.706; H 0.248 0.220 -3.513; C 1.998 1.616 0.467; O 0.620 1.513 0.155; H 2.330 0.784 1.096; H 2.150 2.550 1.007; H 2.601 1.628 -0.444"}}, {"species": "P(OMe)2", "name": "dimethoxophosphorus", "formula": "C2H6O2P", "spin": "doublet", "⟨S²⟩_in_ωB97M-V": 0.753, "starts_relaxed": {"by the learned potential": 32, "by DFT, until clearly higher": 2}, "in_PBE0-D3(BJ)": {"bonds_to_the_centre": [{"ligand": "OMe", "count": 2, "distances_Å": {"P–O": 1.629}, "bond_order": 0.91, "relaxed_force_constant_N_per_m": 423, "ligand's_intrinsic_charge_e": -0.39}], "angles_degrees": {"O–P–O": [104]}, "centre's_charge_e": {"intrinsic": 0.79, "Bader": 1.54}, "centre's_intrinsic_spin_population": 0.86, "dipole_moment_D": 2.08, "highest_filled_level_eV": -5.46, "orbital_gap_eV": 3.62, "zero_point_energy_kJ_per_mol": 222.4, "entropy_at_298_K_J_per_mol_K": 357, "strongest_harmonic_infrared_bands_[cm⁻¹,km/mol]": [[754, 185], [1062, 236], [1092, 198], [3038, 99], [3110, 52]], "atoms_Å": "P 0.000 0.000 0.000; C -0.593 -2.240 1.308; O -0.124 -1.620 0.117; H -1.605 -1.901 1.545; H -0.604 -3.314 1.130; H 0.062 -2.019 2.153; C 2.337 -0.134 1.264; O 1.020 0.400 1.205; H 2.820 0.295 2.142; H 2.903 0.137 0.370; H 2.319 -1.222 1.356"}}, {"species": "OMe", "name": "methoxyl radical", "formula": "CH3O", "smiles": "C[O]", "spin": "doublet", "⟨S²⟩_in_ωB97M-V": 0.754}], "run_times": ["search over shapes, conformers and spins, with the learned potential OrbMol-v2, 3 runs (5 to 16 atoms): 16 to 45 s each on 4 vCPUs (AMD EPYC).", "PBE0-D3(BJ) relaxations and vibrations, in the DFT code (16 atoms): 47 s on 8 vCPUs (AMD EPYC).", "single points in four functionals, with PBE0's charges and bond orders, in the DFT code (16 atoms): 37 s on 8 vCPUs (AMD EPYC).", "PBE0-D3(BJ) relaxations and vibrations, in the DFT code, 2 runs (5 to 11 atoms): 26 to 107 s each on 4 vCPUs (AMD EPYC).", "single points in four functionals, with PBE0's charges and bond orders, in the DFT code, 2 runs (5 to 11 atoms): 17 to 73 s each on 4 vCPUs (AMD EPYC).", "CCSD(T) in a triple-zeta basis, and MP2 in a quadruple-zeta one, in the DFT code (16 atoms): 78 s on 16 vCPUs (AMD EPYC).", "CCSD(T) in a triple-zeta basis, and MP2 in a quadruple-zeta one, in the DFT code (11 atoms): 188 s on 8 vCPUs (AMD EPYC).", "CCSD(T) in a triple-zeta basis, and MP2 in a quadruple-zeta one, in the DFT code (5 atoms): 16 s on 4 vCPUs (AMD EPYC).", "PBE0-D3(BJ) single points of the two unrelaxed fragments, in the DFT code (11 atoms): 9 s on 4 vCPUs (AMD EPYC)."]}